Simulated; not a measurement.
{"material": "amorphous SiO₂/largely crystalline HfO₂ with an oxide layer of 75% Ta and 25% P", "family": "dipole layers between amorphous silica and largely crystalline hafnia", "design": {"dopant": "Ta", "codopant": "P", "share": 25}, "added_cations_1e14_per_cm2": {"P": 1.81, "Ta": 5.44}, "method": "Learned potentials made this structure. NEP89 quenched the two films, and PET-MAD relaxed them, and then, with every mass set to 25 u, melted the middle of the stack at 5000 K, held it at 3200 K for 4.5 ps, cooled it to 1400 K in 9 ps and then to 100 K, and relaxed it. r²SCAN at 500 eV (PAW, Γ point, dipole correction) then relaxed it for up to 12 steps, towards 0.12 eV/Å. Atoms tagged 0 stayed where the potentials put them, and those tagged 2 moved as one body. The undoped stacks' and crystalline oxides' values were calculated beforehand in the DFT code, with the same PAW files. A threshold shift is the vacuum step of a blank, which is the same stack with a layer of HfO₂, less this stack's. In trials with P alone, no chain of bonds joined the silica to the hafnia in 3 of 16 cells. The shift of such a cell is that of two separate faces with the oxide between them, and not of a bonded gate stack.", "check_against_measurements": "This method missed its check: for six elements, differences between mean shifts were 0.32 V off, where 0.25 was allowed and predicting no change gives 0.44. That supports a large change's direction, and not its size. The other quantities are unchecked.", "limits": "There is no silicon channel, gate metal or fixed charge, and the layer was put at the interface by hand. The potentials have no explicit long-range electrostatics. PET-MAD's energies favour large dipoles more than r²SCAN's do, so it probably exaggerates differences between layers. The slab's free faces can set its gap. The melt's height is fixed by an assumed volume for each oxide, which the added thickness mostly repeats.", "note": "This is one small glass. Its step scatters from glass to glass by 0.6 to 1.2 V, depending on the layer, so only the mean of many is a prediction. A state's shares are as the DFT code divides it among the atoms, and another division would give other shares.", "zero_of_the_shifts": "The blank only adds HfO₂ to HfO₂, which should shift nothing, yet its vacuum step lies 0.26 ± 0.05 V from that of the stack with no layer, for an unknown cause. So the zero of these shifts is unsure by about that much, and those from the blank were mostly more negative than the measured ones. This layer's mean shift is negative from the blank and positive from the stack with no layer, so the calculation doesn't show which way it moves a threshold.", "threshold_shift_of_all_cells_V": {"mean": -0.209, "standard_error": 0.077, "cells": 125, "mean_from_the_stack_with_no_layer": 0.042}, "r2SCAN": {"vacuum_step_hafnia_less_silica_eV": -0.716, "slab_gap_eV": 3.836, "highest_filled_state_shares": {"Si": 0.0, "O": 0.95, "Hf": 0.02, "Ta": 0.0, "P": 0.03}, "lowest_empty_state_shares": {"Si": 0.0, "O": 0.34, "Hf": 0.18, "Ta": 0.47, "P": 0.0}, "threshold_shift_V": -0.676, "largest_force_left_eV_per_angstrom": 0.098, "dopants": {"P": {"effective_coordination_number": 3.86, "oxygen_bond_angstrom": 1.536, "share_of_its_oxygens_on_Si": 0.0, "share_of_its_oxygens_on_Hf": 0.5}, "Ta": {"effective_coordination_number": 4.73, "oxygen_bond_angstrom": 1.91, "share_of_its_oxygens_on_Si": 0.08, "share_of_its_oxygens_on_Hf": 0.71}}, "Si_O_Si_bridges": 47, "oxygens_on_one_Si": 2, "O_O_bonds": 0}, "structure_from_the_learned_potentials": {"cell_angstrom": [10.5, 10.5, 30.0], "elements": "Si O O O O O O O O O Si Si O Si O O O O O Si O O Si Si Si O O Si O O O O O Si Si Si Si O O O Si O Si O O Si O Si O O O O O O O Si Si O O Si O Si Si O O Si O O O O O Si Hf Hf O Hf Hf O O O Hf O Hf O O O O O O O O O O O Hf Hf O O O O O O O O O O O Hf O O O Hf O Hf Hf O Hf O O Hf O Hf Hf O O Hf O O Hf O O Hf Hf O Hf O O O Hf O Hf O O Hf Ta P O O Ta O O O O O O P O O Ta Ta O O Ta Ta O O O O O O O O", "tags": "0100100000001111101000011001101000111101010101101010101100100110000111101112121222122222222111221122211212211212121112121222111221112121111212211111111111111111111111111111", "positions_angstrom": [[1.001, 0.464, 6.292], [0.797, 9.366, 10.055], [0.733, 9.462, 5.665], [10.414, 1.648, 5.95], [2.767, 9.074, 11.832], [9.079, 9.995, 8.629], [3.467, 5.588, 7.504], [7.79, 6.24, 5.304], [2.524, 7.428, 5.679], [0.857, 7.606, 7.617], [3.625, 1.691, 6.756], [9.263, 5.832, 5.887], [8.602, 1.272, 12.285], [4.004, 8.354, 11.076], [6.01, 2.127, 12.329], [7.836, 3.894, 12.287], [7.54, 6.55, 11.704], [1.061, 4.887, 7.853], [0.513, 10.488, 12.409], [0.24, 6.236, 8.247], [2.949, 3.075, 7.242], [9.174, 3.035, 7.983], [0.988, 7.881, 6.014], [8.294, 5.153, 11.406], [3.223, 5.176, 10.997], [4.939, 6.402, 5.356], [7.831, 2.153, 5.926], [10.197, 1.312, 11.871], [0.247, 6.376, 9.851], [4.55, 7.909, 7.436], [4.325, 4.133, 11.619], [6.599, 3.22, 7.983], [0.977, 0.293, 7.898], [2.572, 4.368, 8.116], [7.51, 2.37, 11.799], [0.036, 0.002, 9.182], [0.543, 6.299, 11.432], [7.499, 8.965, 10.486], [10.41, 6.859, 5.294], [5.382, 8.169, 11.949], [3.802, 6.824, 6.471], [7.622, 2.347, 10.176], [9.294, 2.764, 6.36], [8.21, 4.772, 9.817], [5.089, 1.95, 6.088], [6.632, 7.694, 11.017], [2.827, 4.318, 9.682], [7.906, 3.385, 8.961], [0.208, 2.712, 12.489], [3.947, 0.714, 7.989], [4.593, 1.625, 10.287], [9.305, 6.053, 7.511], [10.349, 1.25, 10.23], [6.349, 5.993, 7.466], [3.528, 6.778, 10.737], [4.544, 2.461, 11.696], [7.565, 9.588, 8.96], [6.233, 4.165, 5.529], [0.546, 7.767, 12.068], [6.339, 5.727, 5.859], [6.504, 0.295, 8.734], [4.895, 0.391, 9.253], [1.157, 9.21, 11.631], [2.498, 0.951, 5.844], [7.126, 8.416, 7.941], [6.422, 2.822, 6.396], [9.533, 4.225, 5.634], [9.82, 5.386, 12.049], [5.89, 7.019, 9.738], [1.805, 5.32, 11.846], [4.44, 9.43, 9.887], [5.906, 7.376, 8.171], [5.258, 2.894, 20.561], [5.344, 8.261, 20.418], [7.758, 9.174, 18.443], [8.798, 7.02, 24.277], [1.866, 2.94, 20.43], [1.795, 8.274, 22.693], [3.52, 9.448, 20.963], [1.798, 0.3, 22.888], [3.547, 9.687, 23.177], [5.297, 8.275, 22.695], [0.886, 0.636, 17.347], [0.05, 5.87, 24.701], [3.547, 3.064, 24.648], [8.798, 5.548, 22.891], [0.048, 8.31, 24.65], [5.296, 3.024, 22.692], [7.043, 3.062, 24.647], [7.047, 8.313, 24.652], [3.549, 0.624, 24.701], [3.594, 1.717, 20.77], [3.472, 4.22, 21.018], [3.445, 0.008, 17.258], [3.548, 4.435, 23.176], [0.048, 9.685, 23.179], [10.245, 2.199, 17.281], [4.785, 7.091, 18.594], [0.048, 3.062, 24.646], [7.046, 0.623, 24.706], [1.798, 3.025, 22.692], [0.027, 7.039, 20.583], [7.26, 7.004, 20.116], [3.548, 5.873, 24.704], [10.45, 3.084, 20.824], [8.797, 8.275, 22.695], [5.299, 0.299, 22.887], [1.698, 8.346, 20.542], [9.171, 4.902, 18.814], [5.296, 5.549, 22.888], [3.882, 4.881, 17.75], [7.047, 9.685, 23.181], [9.704, 7.925, 18.472], [1.799, 7.02, 24.275], [8.667, 2.183, 20.688], [6.386, 0.36, 16.842], [8.773, 3.474, 17.074], [8.796, 0.298, 22.892], [1.695, 9.758, 19.054], [5.298, 1.77, 24.275], [7.359, 4.028, 20.992], [8.797, 1.771, 24.276], [5.297, 7.02, 24.277], [7.046, 5.874, 24.701], [7.013, 9.296, 21.098], [0.316, 6.109, 18.805], [3.764, 6.936, 20.937], [0.048, 0.623, 24.702], [1.799, 1.772, 24.275], [2.16, 7.052, 18.954], [5.356, 5.295, 15.703], [6.952, 0.584, 18.838], [7.046, 4.436, 23.176], [0.095, 9.512, 21.136], [0.048, 4.436, 23.176], [5.265, 9.898, 19.186], [1.642, 0.943, 15.502], [8.338, 7.977, 16.251], [5.514, 3.523, 16.905], [1.8, 5.55, 22.885], [8.871, 8.707, 20.397], [3.544, 8.314, 24.647], [8.797, 3.024, 22.693], [3.404, 0.3, 19.323], [3.516, 5.664, 19.554], [1.181, 6.815, 15.626], [0.797, 6.0, 14.331], [4.247, 0.191, 14.554], [4.874, 10.058, 16.187], [4.175, 2.585, 15.732], [3.374, 1.925, 12.66], [9.662, 3.858, 15.127], [9.727, 9.999, 17.118], [1.923, 3.438, 14.457], [5.25, 2.232, 18.589], [8.867, 8.74, 17.377], [1.709, 4.675, 19.392], [6.661, 1.49, 20.761], [3.024, 1.767, 14.578], [7.333, 5.257, 19.485], [2.748, 6.541, 15.775], [5.075, 8.203, 16.086], [0.369, 4.148, 13.835], [4.411, 6.484, 16.671], [5.424, 4.842, 19.783], [7.184, 2.836, 16.16], [6.958, 4.883, 17.688], [0.935, 8.259, 15.578], [8.819, 0.334, 19.93], [8.006, 2.492, 18.771], [1.952, 1.772, 18.79], [0.529, 6.015, 16.786]]}, "structure_after_r2SCAN": {"cell_angstrom": [10.5, 10.5, 30.0], "elements": "Si O O O O O O O O O Si Si O Si O O O O O Si O O Si Si Si O O Si O O O O O Si Si Si Si O O O Si O Si O O Si O Si O O O O O O O Si Si O O Si O Si Si O O Si O O O O O Si Hf Hf O Hf Hf O O O Hf O Hf O O O O O O O O O O O Hf Hf O O O O O O O O O O O Hf O O O Hf O Hf Hf O Hf O O Hf O Hf Hf O O Hf O O Hf O O Hf Hf O Hf O O O Hf O Hf O O Hf Ta P O O Ta O O O O O O P O O Ta Ta O O Ta Ta O O O O O O O O", "tags": "0100100000001111101000011001101000111101010101101010101100100110000111101112121222122222222111221122211212211212121112121222111221112121111212211111111111111111111111111111", "positions_angstrom": [[1.001, 0.464, 6.292], [0.8, 9.308, 10.031], [0.733, 9.462, 5.665], [10.414, 1.648, 5.95], [2.771, 9.044, 11.819], [9.079, 9.995, 8.629], [3.467, 5.588, 7.504], [7.79, 6.24, 5.304], [2.524, 7.428, 5.679], [0.857, 7.606, 7.617], [3.625, 1.691, 6.756], [9.263, 5.832, 5.887], [8.661, 1.287, 12.286], [4.022, 8.34, 11.075], [6.044, 2.066, 12.301], [7.805, 3.886, 12.273], [7.548, 6.544, 11.696], [1.061, 4.887, 7.853], [0.505, 10.416, 12.382], [0.24, 6.236, 8.247], [2.949, 3.075, 7.242], [9.174, 3.035, 7.983], [0.988, 7.881, 6.014], [8.301, 5.142, 11.411], [3.26, 5.143, 10.99], [4.939, 6.402, 5.356], [7.831, 2.153, 5.926], [10.238, 1.263, 11.838], [0.265, 6.375, 9.844], [4.55, 7.909, 7.436], [4.332, 4.081, 11.642], [6.599, 3.22, 7.983], [0.977, 0.293, 7.898], [2.572, 4.368, 8.116], [7.545, 2.355, 11.791], [0.046, -0.04, 9.175], [0.548, 6.23, 11.428], [7.504, 8.963, 10.483], [10.41, 6.859, 5.294], [5.393, 8.163, 11.954], [3.802, 6.824, 6.471], [7.66, 2.329, 10.166], [9.294, 2.764, 6.36], [8.189, 4.772, 9.812], [5.089, 1.95, 6.088], [6.645, 7.69, 11.023], [2.903, 4.296, 9.66], [7.906, 3.385, 8.961], [0.355, 2.649, 12.375], [3.947, 0.714, 7.989], [4.658, 1.678, 10.202], [9.305, 6.053, 7.511], [10.375, 1.208, 10.205], [6.349, 5.993, 7.466], [3.555, 6.75, 10.754], [4.596, 2.422, 11.646], [7.565, 9.588, 8.96], [6.233, 4.165, 5.529], [0.584, 7.7, 12.066], [6.339, 5.727, 5.859], [6.504, 0.295, 8.734], [4.907, 0.39, 9.239], [1.16, 9.144, 11.607], [2.498, 0.951, 5.844], [7.126, 8.416, 7.941], [6.422, 2.822, 6.396], [9.533, 4.225, 5.634], [9.822, 5.34, 12.01], [5.893, 7.026, 9.737], [1.817, 5.236, 11.784], [4.451, 9.442, 9.9], [5.906, 7.376, 8.171], [5.611, 2.159, 20.298], [5.685, 7.553, 20.158], [8.022, 8.415, 18.149], [9.159, 6.222, 24.028], [2.197, 2.202, 20.177], [2.155, 7.477, 22.444], [3.873, 8.703, 20.711], [2.158, -0.498, 22.639], [3.908, 8.889, 22.928], [5.658, 7.477, 22.446], [1.228, -0.15, 17.043], [0.411, 5.073, 24.452], [3.908, 2.266, 24.399], [9.158, 4.75, 22.642], [0.408, 7.512, 24.401], [5.656, 2.226, 22.443], [7.404, 2.265, 24.398], [7.407, 7.515, 24.404], [3.909, -0.174, 24.452], [3.938, 0.984, 20.48], [3.825, 3.47, 20.761], [3.7, -0.588, 16.975], [3.908, 3.637, 22.928], [0.408, 8.887, 22.93], [10.58, 1.434, 16.918], [5.196, 6.43, 18.369], [0.409, 2.264, 24.397], [7.407, -0.175, 24.457], [2.158, 2.227, 22.443], [0.409, 6.268, 20.353], [7.657, 6.256, 19.897], [3.909, 5.075, 24.455], [10.791, 2.368, 20.592], [9.157, 7.477, 22.446], [5.66, -0.499, 22.638], [2.066, 7.589, 20.303], [9.547, 4.147, 18.567], [5.657, 4.751, 22.639], [4.267, 4.259, 17.487], [7.408, 8.888, 22.932], [10.014, 7.2, 18.285], [2.16, 6.222, 24.026], [9.022, 1.398, 20.446], [6.63, -0.273, 16.565], [9.128, 2.739, 16.854], [9.157, -0.499, 22.643], [2.056, 8.961, 18.784], [5.659, 0.972, 24.026], [7.721, 3.25, 20.74], [9.158, 0.973, 24.028], [5.658, 6.222, 24.028], [7.406, 5.076, 24.452], [7.352, 8.551, 20.839], [0.676, 5.372, 18.591], [4.133, 6.196, 20.694], [0.409, -0.175, 24.453], [2.159, 0.974, 24.026], [2.533, 6.306, 18.731], [5.766, 4.71, 15.466], [7.289, -0.148, 18.567], [7.407, 3.638, 22.928], [0.456, 8.747, 20.886], [0.409, 3.638, 22.927], [5.583, 9.21, 18.926], [1.889, 0.361, 15.191], [8.792, 7.217, 15.998], [5.888, 2.885, 16.652], [2.161, 4.752, 22.636], [9.215, 7.958, 20.167], [3.904, 7.516, 24.398], [9.157, 2.226, 22.444], [3.708, -0.441, 19.07], [3.883, 4.924, 19.315], [1.633, 6.422, 15.544], [1.093, 5.806, 14.201], [4.496, -0.236, 14.268], [5.116, 9.495, 15.862], [4.406, 2.067, 15.58], [3.441, 1.727, 12.518], [9.928, 3.561, 15.056], [10.003, 9.298, 16.933], [2.132, 3.059, 14.456], [5.645, 1.593, 18.325], [9.195, 8.001, 17.161], [2.08, 3.921, 19.12], [7.011, 0.738, 20.484], [3.245, 1.313, 14.401], [7.713, 4.517, 19.274], [3.148, 5.969, 15.552], [5.342, 7.643, 15.792], [0.674, 3.909, 13.82], [4.826, 5.887, 16.446], [5.788, 4.127, 19.567], [7.533, 2.171, 15.888], [7.312, 4.19, 17.48], [1.542, 7.89, 15.681], [9.161, -0.442, 19.672], [8.387, 1.731, 18.529], [2.182, 0.984, 18.578], [0.95, 5.541, 16.606]]}, "run_times": ["melt and quench of 2 cells with the learned potential PET-MAD, 64 runs (172 atoms): 3,131 to 8,071 s each on 4 vCPUs (AMD EPYC).", "r²SCAN relaxation, 128 runs (172 atoms): 114 to 1,486 s each on 16 vCPUs (AMD EPYC, Intel Xeon).", "HSE06 single point, 4 runs (172 atoms): 612 to 1,026 s each on 16 vCPUs (AMD EPYC, Intel Xeon)."]}